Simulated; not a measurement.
{"formula": "Y2O3", "space_group": "Pbca", "property": "refractive index and optical absorption", "method": {"name": "r²SCAN by independent particles, moved to HSE06's gap, without excitons, local fields, phonons or spin–orbit coupling", "program": "dft", "known_error": "In our tests on 54 crystals with direct gaps over 1.2 eV, it missed the refractive index measured below the gap by 3% on average, while Abbe numbers were about a quarter too high, and absorption near the edge was often only half the measured."}, "notes": ["The onsets share the error of HSE06's gap. In our tests on 19 crystals other than halides to which it gave over 6 eV, HSE06 missed the measured gap, mostly an edge of absorption, by 0.65 eV on average, and was usually too narrow.", "The remaining notes are on the crystal's structure and ground state.", "The gap in r²SCAN is typically 20 to 30% too narrow, by our tests."], "caution": "The crystal's structure or ground state is in some doubt; see the notes after the results.", "values": {"refractive_index_at_long_wavelengths": 1.93, "electronic_permittivity": 3.71, "refractive_index_at_589_nm": 1.96, "refractive_index_at_589_nm_by_polarisation": {"along a": 1.97, "along b": 1.95, "along c": 1.95}, "birefringence_at_long_wavelengths": 0.025, "birefringence_at_589_nm": 0.027, "abbe_number": 43, "onset_of_direct_absorption_at_1_per_μm_eV": 6.17, "onset_above_band_gap_eV": 0.07, "onset_of_direct_absorption_at_10_per_μm_eV": 6.38, "direct_absorption_at_589_nm_per_μm": 0, "efficiency_of_an_ideal_solar_cell_0.5_μm_thick_by_direct_absorption_percent": 0.0}, "measured": ["Measured on Y2O3 (Ia-3): electronic permittivity 3.64.", "Measured on Y2O3 (Ia-3): electronic permittivity 3.72 (square of refractive index).", "Measured on Y2O3 (cubic, Ia-3): refractive index 1.859 (ceramic, at 4000 nm).", "Measured on Y2O3 (Ia-3): refractive index 1.87 (at 5000 nm).", "Measured on Y2O3 (cubic, Ia-3): refractive index 1.93 (at 589 nm).", "Measured on Y2O3 (Ia-3): refractive index 1.86 (at 4000 nm).", "Measured on Y2O3 (Ia-3): refractive index 1.915 (single crystal, at 570 nm, 300 K).", "Measured on Y2O3 (Ia-3): refractive index 1.9 (at 1000 nm).", "Measured on Y2O3 (Ia-3): refractive index 1.92 (average index)."], "structure": {"cell": {"a": 5.775, "b": 5.945, "c": 16.665}, "sites": [["Y", "8c", 0.0022, 0.2079, 0.0705], ["Y", "8c", 0.0049, 0.2391, 0.8176], ["O", "8c", 0.1421, 0.6578, 0.5528], ["O", "8c", 0.1448, 0.1248, 0.2005], ["O", "8c", 0.2075, 0.5184, 0.875]], "relaxed_in": "r²SCAN", "starting_structure": "a calculated one from the Materials Project"}, "ground_state": {"method": "r²SCAN", "program": "dft", "energy_above_hull_meV_per_atom": 58, "magnetic_order": "none"}, "notes_on_the_results": {"notes": ["Every transition is moved up by 0.94 eV, which makes the least direct gap 6.13 eV, as in HSE06. The band gap in HSE06 is 6.10 eV, and without phonons nothing is absorbed between the two.", "The transition across r²SCAN's least direct gap, at Γ, is allowed: its Kane energy 2|p|²/m is 1.34 eV, as a mean over polarisations (0.00 along a, 0.00 along b and 4.0 along c). Another strong transition lies only 0.13 eV higher, and isn't counted.", "The polarisations' onsets lie close together: their spread, from where one reaches 1 per μm to where all do, is 0.08 eV.", "Up to 13 eV, the mean ε₂, smoothed by 0.1 eV, has a peak of 5.1 at 9.9 eV.", "The remaining notes are on the crystal's structure and ground state.", "The crystal lies 58 meV per atom above another structure of this formula, a measured one (COD 1513300) in space group Ia-3."]}, "run_times": {"this_property": ["HSE06 single point with band energies (40 atoms, 12 k-points, bands at 10 k-points): 35 s on 16 vCPUs (AMD EPYC).", "r²SCAN single point with independent-particle optics (40 atoms, 32 k-points, 16-point k-mesh for the optics, 361 bands, k·p interpolation between the k-points): 7.5 min on 4 vCPUs (Intel Xeon).", "r²SCAN single point with independent-particle optics (40 atoms, 32 k-points, 1 k-point for the optics, 156 empty bands): 15 s on 16 vCPUs (AMD EPYC).", "Together these used 43 vCPU-minutes."]}}